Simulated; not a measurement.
{"subject": "Diffusion of one Cu adatom on Zr(0001)", "series": ["Adatoms on Zr(0001), in which the adatom changes", "Cu adatoms on metals' close-packed faces, in which the substrate's metal changes"], "substrate": "The cell has Zr₆₄ and one adatom, in 12.74 × 12.74 Å at 60°, and is 22.8 Å high. It was cut from the hcp crystal (a = 3.185 Å in PBEsol, and r²SCAN+rVV10's c/a of 1.589), with close-packed rows along x, and its lowest 32 atoms are held. The clean slab was relaxed in each semilocal method, also from one random shake, which found nothing lower by over 0.02 eV. No other reconstruction was tried, whatever the real face does.", "method": {"PBEsol": "Plane-wave PAW in the DFT code, with a cutoff of 420 eV (the middle of a smooth one), 3 × 3 k-points centred on Γ, Gaussian smearing of 0.15 eV extrapolated to zero, and a dipole correction. Sites and saddles were run without spin, unless a test of each found a lower magnetic state. Each site and saddle is converged to 0.03 eV/Å on DFT's own forces, and each saddle's DFT curvature along its path is negative or nearly zero, unless a doubt says otherwise. Forces had an SCF tolerance of 1e-6 eV an atom, which is looser than the default. Each energy had the default, and the program's search for lower electronic states. In a magnetic slab that search keeps the order of the slab's moments.", "r²SCAN+rVV10": "Converged in the same way at its own lattice constant (+1.5%), with a cutoff of 450 eV. Its points began at PBEsol's, and it had no search of its own for other sites or paths.", "RPBE": "Converged in the same way at its own lattice constant (+2.4%), with a cutoff of 420 eV. Its points began at PBEsol's, and it had no search of its own for other sites or paths.", "search": "The learned potential PET-MAD-S v1.6.0 and then PET-OMAD-S v1.0.0, corrected to this case's 13 PBEsol points, proposed the structures. From 6 unlike places it found 2 sites and traced 2 paths between sites. Exchange with the surface's atoms isn't covered. Every energy here is DFT's, but which sites a saddle joins, and the stability of each point in other directions, rest on that corrected potential.", "left_out": "The energies have no zero-point or thermal part, and no spin–orbit coupling. The cell is neutral, and the surface has no defects but those named."}, "known_errors": ["Against 87 measured barriers on flat faces, mostly of metals, r²SCAN+rVV10's median error is 26% (0.08 eV), more often too high than too low, which misses our mark of 20%. Between cases that share an adatom or a substrate and differ by over 0.1 eV, it has the right order in 169 of 186 pairs, with a mean error of 47% of the mean difference. The measurements have errors too, and those of different laboratories sometimes differ severalfold. On the 67 that all three have, the median errors are 25% in r²SCAN+rVV10, 26% in PBEsol and 19% in RPBE.", "Against 26 measured adsorption energies of metal atoms, nearly all on metals, r²SCAN+rVV10's median error is 26% (0.53 eV; always guessing the measured median gives 15%), and it binds too strongly in 21. That misses our mark of 10%.", "A harder search from other starts, begun on another potential, was made for 24 random cases of this sort. It changed none of 31 barriers by over 0.03 eV, and 2 more had a value in only one of the searches. Rearranged structures are only met by chance, and it met one over 0.1 eV below the usual search's lowest in 1 of those cases. In one its lowest site was 1.6 eV (20%) higher.", "In 15 random cases on flat metals, two more layers with a finer k-mesh and more vacuum changed barriers by a mean of 0.01 eV (2% of their mean size) and at most 0.03 eV, and adsorption energies by a mean of 0.04 eV (1% or less of their mean size) and at most 0.14 eV. In 1 case the larger cell gave no barrier. In one more the two cells' lowest sites were unlike structures, 2.8 eV apart.", "In 11 random cases on flat metals, a wider cell changed barriers by a mean of 0.01 eV (3% of their mean size) and at most 0.07 eV, and adsorption energies by a mean of 0.04 eV (1% of their mean size) and at most 0.11 eV. In one more the two cells' lowest sites were unlike structures, 1.1 eV apart."], "meanings": "An adsorption energy is from the clean slab and the free atom, and is negative where the atom binds. A barrier for hopping is the highest saddle on the lowest route that was found from the adatom's lowest site to a copy of it, less that site's energy. A structure counts as rearranged, and not as a site, if an atom of the slab has left its place, or if the adatom lies over 2 Å below where it would touch the slab from above (by covalent radii).", "doubts": ["Some of these results are doubtful; see the notes after them."], "energies_eV": {"barrier for hopping, in the easiest direction": {"PBEsol": 0.049, "r²SCAN+rVV10": 0.058, "RPBE": 0.065}, "adsorption energy": {"PBEsol": -3.83, "r²SCAN+rVV10": -3.754, "RPBE": -3.085}}, "agreement_between_methods": ["The barrier for hopping spans 0.016 eV among these 3 methods, or 28% of their mean size.", "The adsorption energy spans 0.745 eV among these 3 methods, or 21% of their mean size.", "They agree on the sign of each energy that more than one of them gives."], "rates_per_second": {"about": "At 25, 100, 250 and 400 °C, for crossing one copy of that saddle from the site that its barrier counts from, by transition-state theory with no tunnelling or recrossing. Every method takes PBEsol's prefactors, which treat the adatom alone, on a held slab, as a quantum harmonic oscillator. The prefactors haven't been checked against measurements, and an error of 0.1 eV in a barrier changes a rate 49-fold at 25 °C and 5.6-fold at 400 °C.", "hopping, in the easiest direction": {"prefactor": "1.9e12, 1.9e12, 1.9e12, 1.9e12 (from vibrations of 2.4, 2.5 and 4.8 THz at the site, and 3.2 and 4.8 THz across the saddle)", "note": "The barrier is under 3 kT from 25 °C in PBEsol, r²SCAN+rVV10 and RPBE. The motion is then no longer by separate hops, and the rate is only a scale.", "PBEsol": "2.8e11, 4.1e11, 6.3e11, 8.0e11", "r²SCAN+rVV10": "2.0e11, 3.1e11, 5.2e11, 6.9e11", "RPBE": "1.5e11, 2.5e11, 4.4e11, 6.1e11", "fastest_over_slowest": "1.9, 1.6, 1.4, 1.3"}}, "routes_in_PBEsol": {"barrier for hopping, in the easiest direction": "Routes of this height span the whole plane. On the corrected potential one of them has 2 moves, of 1.8 and 1.8 Å, and advances by (3.2, 0.0) Å."}, "sites_and_saddles_in_PBEsol": {"lowest site": {"place": "an fcc hollow (above no atom of the second layer)", "nearest_neighbours_A": "3 Zr at 2.66", "height_over_the_clean_slab's_outermost_atom_A": 1.86, "most_displaced_atom_of_the_slab": "Zr, by 0.08 Å", "adatom's_Hirshfeld_moment_muB": 0.0, "change_in_the_work_function_eV": -0.03, "atoms_around_the_adatom_A": "Cu 0.00 0.00 0.00; Zr 1.60 0.93 -1.90; Zr -0.01 -1.87 -1.90; Zr -1.63 0.93 -1.89; Zr 3.14 -1.83 -1.80; Zr -0.02 3.64 -1.80; Zr -3.18 -1.83 -1.80"}, "saddle of the hop": {"energy_over_the_lowest_site_eV": 0.049, "place": "a bridge", "nearest_neighbours_A": "2 Zr at 2.59, 1 Zr at 2.99", "height_over_the_clean_slab's_outermost_atom_A": 1.84, "most_displaced_atom_of_the_slab": "Zr, by 0.18 Å", "adatom's_Hirshfeld_moment_muB": 0.0, "change_in_the_work_function_eV": -0.04, "adatom's_rough_share_of_the_motion_along_the_path": 0.95, "atoms_around_the_adatom_A": "Cu 0.00 0.00 0.00; Zr 0.99 -1.37 -1.96; Zr -0.69 1.54 -1.96; Zr -2.11 -1.22 -1.72; Zr 2.45 1.42 -1.71; Zr -0.65 -0.37 -4.31"}, "other site 1": {"energy_over_the_lowest_site_eV": 0.034, "place": "an hcp hollow (above an atom of the second layer)", "nearest_neighbours_A": "2 Zr at 2.66, 1 Zr at 2.67", "height_over_the_clean_slab's_outermost_atom_A": 1.89, "most_displaced_atom_of_the_slab": "Zr, by 0.06 Å", "adatom's_Hirshfeld_moment_muB": 0.0, "change_in_the_work_function_eV": -0.03, "atoms_around_the_adatom_A": "Cu 0.00 0.00 0.00; Zr 1.59 -0.92 -1.92; Zr -0.01 1.84 -1.92; Zr -1.61 -0.92 -1.92; Zr 3.17 1.84 -1.83; Zr -0.01 -3.68 -1.83; Zr -3.20 1.84 -1.83"}}, "clean_surface": {"work_function_eV": {"PBEsol": 4.28, "r²SCAN+rVV10": 4.06, "RPBE": 4.03}, "top_layer's_d_band_centre_from_the_Fermi_level_eV": {"PBEsol": {"Zr": 1.35}}, "largest_Hirshfeld_moment_of_an_atom_muB": {"PBEsol": 0.0, "r²SCAN+rVV10": 1.06, "RPBE": 0.62}}, "free_atom": {"moment_muB": {"PBEsol": 1.0, "r²SCAN+rVV10": 1.0, "RPBE": 1.0}}, "notes_on_the_results": {"doubts": ["For the lowest site, saddle of the hop, other site 1 and clean slab, the program warned in RPBE that it couldn't confirm the electronic state as the lowest.", "The clean slab is magnetic in r²SCAN+rVV10 (up to 1.06 μB on an atom) and RPBE (up to 0.62 μB on an atom), but not in PBEsol. That magnetism may be an error of the functional, which its values then carry."]}, "run_times": ["r²SCAN+rVV10 relaxation of a bulk metal in the DFT code (2 atoms): 15 s on 8 vCPUs (AMD EPYC).", "r²SCAN+rVV10 relaxation of a clean slab (64 atoms): 4,417 s on 16 vCPUs (AMD EPYC).", "PBEsol relaxation of a bulk metal in the DFT code (2 atoms): 10 s on 8 vCPUs (AMD EPYC).", "PBEsol relaxation of a clean slab, 2 runs (64 atoms): 70 to 541 s each on 16 vCPUs (AMD EPYC).", "search for sites and paths on the learned potential PET-MAD-S v1.6.0 (65 atoms): 235 s on 8 vCPUs (AMD EPYC).", "PBEsol single points that steer the search in the DFT code, 2 runs (65 atoms): 98 to 134 s each on 16 vCPUs (AMD EPYC, AMD EPYC 9755).", "search for sites and paths on the learned potential PET-OMAD-S v1.0.0, corrected to the DFT points so far, 2 runs (65 atoms): 106 to 120 s each on 8 vCPUs (AMD EPYC).", "PBEsol points that settle a minimum, and its search for lower states, in the DFT code, 2 runs (65 atoms): 487 to 769 s each on 16 vCPUs (Intel Xeon).", "PBEsol points that settle a saddle, and its search for lower states, in the DFT code (65 atoms): 538 s on 16 vCPUs (Intel Xeon 6975P-C).", "PBEsol single point of a clean slab, with the search for lower states, in the DFT code (64 atoms): 431 s on 16 vCPUs (AMD EPYC).", "PBEsol states of a free atom in the DFT code (1 atoms): 11 s on 8 vCPUs (AMD EPYC).", "PBEsol single points for the adatom's vibrations in the DFT code, 2 runs (65 atoms): 139 to 172 s each on 16 vCPUs (AMD EPYC, Intel Xeon).", "r²SCAN+rVV10 single point of a clean slab, with the search for lower states, in the DFT code (64 atoms): 990 s on 16 vCPUs (AMD EPYC).", "r²SCAN+rVV10 states of a free atom in the DFT code (1 atoms): 31 s on 8 vCPUs (AMD EPYC).", "r²SCAN+rVV10 points that settle a minimum, and its search for lower states, in the DFT code, 2 runs (65 atoms): 1,170 to 2,325 s each on 16 vCPUs (Intel Xeon).", "r²SCAN+rVV10 points that settle a saddle, and its search for lower states, in the DFT code (65 atoms): 1,395 s on 16 vCPUs (AMD EPYC).", "RPBE relaxation of a bulk metal in the DFT code (2 atoms): 9 s on 8 vCPUs (AMD EPYC).", "RPBE relaxation of a clean slab, 2 runs (64 atoms): 153 to 916 s each on 16 vCPUs (Intel Xeon).", "RPBE single point of a clean slab, with the search for lower states, in the DFT code (64 atoms): 1,692 s on 16 vCPUs (Intel Xeon).", "RPBE states of a free atom in the DFT code (1 atoms): 11 s on 8 vCPUs (AMD EPYC).", "RPBE points that settle a minimum, and its search for lower states, in the DFT code, 2 runs (65 atoms): 732 to 960 s each on 16 vCPUs (AMD EPYC).", "RPBE points that settle a saddle, and its search for lower states, in the DFT code (65 atoms): 886 s on 16 vCPUs (AMD EPYC)."]}